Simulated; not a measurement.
{"formula": "YbH2", "space_group": "Fm-3m", "property": "magnetic ground state among collinear orders", "method": {"name": "r²SCAN", "program": "dft", "known_error": "On compounds of Ce, Yb and the actinides in our tests, it told rightly whether a magnet has a net moment or is an antiferromagnet in 29 of 41, and gave moments to 30 of 43 that have no magnetic order."}, "notes": ["The moments are spins alone, and a site's is that within a sphere whose radius is about 0.4 of its atom's shortest bond.", "The values with spin–orbit coupling rest on a further run, with no atom moved and the spins started along c. All the others leave it out.", "r²SCAN binds trivalent Yb too weakly, by about 0.6 eV for each Yb atom beyond its usual error, and divalent YbCl₂ by 0.4, in our tests against measurement. It also puts Yb's filled 4f levels too high, which narrows the gap of a compound of divalent Yb or closes it."], "caution": "Some of these results are doubtful; see the notes after them.", "structure": {"cell": {"a": 5.217}, "sites": [["Yb", "4a", 0, 0, 0], ["H", "8c", 0.25, 0.25, 0.25]], "relaxed_in": "r²SCAN", "starting_structure": "a calculated one from the Materials Project"}, "values": {"magnetic_order": "antiferromagnetic", "kind_of_order_is_decided_in_this_method": false, "net_moment_μB_per_formula_unit": 0.0, "site_moments_μB": {"Yb": [0.24, -0.24]}, "with_spin_orbit": {"sizes_of_spin_moments_μB": {"Yb": 0.15}}, "without_it_on_the_same_k_points": {"sizes_of_spin_moments_μB": {"Yb": 0.21}}, "list_of_orders": [{"order": "the ground state's order (spins opposed in half of the Yb–Yb pairs at 3.69 Å)", "energy_meV_per_magnetic_atom": -0.7}, {"order": "parallel spins", "energy_meV_per_magnetic_atom": 0}, {"order": "spins opposed in 2/3 of the Yb–Yb pairs at 3.69 Å", "energy_meV_per_magnetic_atom": 1.2}, {"order": "no moments", "energy_meV_per_magnetic_atom": 10.9}]}, "ground_state": {"method": "r²SCAN", "program": "dft", "energy_above_hull_meV_per_atom": 0}, "notes_on_the_results": {"notes": ["By their coarse meshes of k-points, the list's energies can be several meV off.", "The magnetic order is undecided, since the lowest states are too close to rank with confidence. The values are for one of them. Spins are opposed in half of the Yb–Yb pairs at 3.69 Å and in all at 5.22 Å. The spins form alternating (111) layers, 3.0 Å apart. DFT often gives a metal weak moments that the real one lacks, so this one's may not be real.", "This is the lowest state found from four collinear starts. The list's distances and energies, per Yb, are from rougher runs with fewer k-points, on the structure relaxed from parallel spins. With the full k-points, and relaxed only where that promised a gain, this state lies 0.4 meV per Yb below parallel spins. Relaxing this order promised next to no gain, so its structure is the one to which the parallel start relaxed.", "Spin–orbit coupling takes the ground state's density of states at the Fermi level from 1.13 to 1.55 per eV per atom. So large a change may come from a sharp peak, and is then unreliable."]}}